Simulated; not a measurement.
{"formula": "CuInO2", "space_group": "R-3m", "property": "point defect", "of": {"defect": "interstitial Cu"}, "method": {"name": "DD-RSH-CAM supercell at one k-point, with the atoms held where r²SCAN left them after a search in PBEsol, and corrected for its size", "program": "VASP 6.6.1, with our DFT code for the band gap and the permittivities, and pydefect 0.10.1 for the correction", "known_error": "This sort of defect wasn't checked systematically, but donors' levels deeper than 0.1 eV were 0.4 eV from measured ones on average, and anion vacancies' 0.2 eV."}, "notes": ["Charges from +3 to −1 were calculated, in a supercell of 64 atoms whose images lie 9.6 Å apart. There, at one mean-value k-point, away from Γ, VASP relaxed nine defect structures with PBEsol, and then, with r²SCAN, the best at each charge that the defect held. A relaxation stops, often at its first step in the second functional, once it is predicted to gain under 4 meV more in the first or 8 meV in the second, and that gain is counted. One that runs out of steps may have up to 50 meV left. The size correction (after Kumagai and Oba) uses a static permittivity of 6.7 to 9.0 by axis.", "Only its likeliest places were calculated, so a lower one may have been missed.", "The remaining notes are on the crystal's structure and ground state.", "r²SCAN binds monovalent Cu in oxides too weakly against divalent Cu and the metal, by about 0.1 eV for each Cu atom in our test against measurement. So it makes Cu₂O unstable against CuO and Cu, though the real one is stable.", "r²SCAN puts Cu's and Ag's filled d levels too high, so such a compound's gap is typically 0.8 to 1.5 eV too narrow, and can close."], "caution": "Some of these results are doubtful; see the notes after them.", "values": {"stable_charges": null, "transition_levels": null}, "structure": {"cell": {"a": 3.307, "c": 17.318}, "sites": [["Cu", "3a", 0, 0, 0], ["In", "3b", 0, 0, 0.5], ["O", "6c", 0, 0, 0.1056]], "relaxed_in": "r²SCAN", "starting_structure": "a measured one from the Crystallography Open Database"}, "ground_state": {"method": "r²SCAN", "program": "our DFT code", "energy_above_hull_meV_per_atom": 21, "magnetic_order": "none"}, "notes_on_the_results": {"notes": ["VASP then ran DD-RSH-CAM on three of the defect's structures and on the perfect cell, with the atoms held. Those are the states that were stable in r²SCAN or might become so, and the hybrid hasn't tested any other charge. The valence-band top is the perfect cell's highest level, moved by r²SCAN's step from its k-point to the true top, and the gap of 2.5 eV is DD-RSH-CAM's by our DFT code. DD-RSH-CAM's share of exact exchange falls from 100% at short range to 20% at long range, which is the inverse of the crystal's electronic permittivity, and is half way between at 0.4 Å. In our tests DD-RSH-CAM gives Cu₂O its measured gap, but makes those of CuCl, CuBr and CuI 0.5 to 0.8 eV too wide.", "Its levels in DD-RSH-CAM aren't settled, since at a charge of 0 a carrier has a wide orbital, which in so small a cell gains up to 0.4 eV too much by exchange with itself.", "Counting from the valence-band top, the study from r²SCAN's energies, in HSE06's gap of 1.7 eV, has (+1/0) shallow, about 0.1 eV from the conduction-band bottom by a hydrogen-like model.", "These further numbers aren't settled. By DD-RSH-CAM's own states, at +1, 0 and −1, (+1/0) lies 0.17 eV below the conduction-band bottom. The energy of so spread an electron depends on the cell. At its one k-point, the perfect crystal's lowest empty level lies 0.67 eV above the conduction-band bottom, and the electron gains up to 0.38 eV by exchange with itself."]}, "run_times": {"this_property": ["Our DFT code, r²SCAN DFPT permittivity and Born charges with their ground state (4 atoms, 500 k-points, further k-points of its own for the field's response): 21 s on 4 vCPUs (AMD EPYC).", "Our DFT code, RPA@r²SCAN dielectric matrix at one q-point with its ground state (4 atoms, 16 k-points, 491 empty bands, 150 eV screening cutoff): 3 s on 4 vCPUs (AMD EPYC).", "Our DFT code, DD-RSH-CAM single point (4 atoms, 256 k-points): 18 s on 16 vCPUs (AMD EPYC).", "Our DFT code, DD-RSH-CAM's screened stand-in single point with band energies (4 atoms, 256 k-points, bands at 2 k-points): 28 s on 16 vCPUs (AMD EPYC).", "Our DFT code, r²SCAN single point (4 atoms, 196 k-points): 5 s on 4 vCPUs (AMD EPYC).", "Our DFT code, HSE06 single point with band energies (4 atoms, 256 k-points, bands at 2 k-points): 20 s on 16 vCPUs (AMD EPYC).", "Our DFT code, r²SCAN single point with band energies (4 atoms, 432 k-points, bands at 4 k-points): 5 s on 4 vCPUs (AMD EPYC).", "Our DFT code, r²SCAN DFPT Γ-point phonons, permittivity and Born charges with their ground state (4 atoms, 500 k-points, further k-points of its own for the field's response): 23 s on 16 vCPUs (AMD EPYC).", "pydefect, finite-size charge corrections, 12 runs: 2 to 3 s each on 4 vCPUs (AMD EPYC), summing to 26 s.", "Its runs, timed or not, include those on the perfect crystal, and the semilocal search for the defect's structures."]}}